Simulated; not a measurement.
{"formula": "FeP4O11", "space_group": "P-1", "property": "magnetic ground state among collinear orders", "method": {"name": "r²SCAN+U (U = 2.5 eV on Fe)", "program": "dft", "known_error": "On oxides and halides with a U in our tests, it told rightly whether a magnet has a net moment or is an antiferromagnet in 158 of 184, missed measured ordered moments by 0.3 μB on average, and gave an order to 10 of 11 that really have none. Its competing phases and elements may have used one too. Put on one zero, their energies agreed within 0.13 meV per atom in nine of ten, but about one magnetic run in fifty ended in another state."}, "notes": ["The moments are spins alone, and a site's is that within a sphere whose radius is about 0.4 of its atom's shortest bond.", "A label such as Fe1 counts that element's sites, in the structure's order.", "In our tests on oxides, the gap in r²SCAN with a U missed measured ones by 0.5 eV on average, and was about as often too wide as too narrow."], "caution": "Some of these results are doubtful; see the notes after them.", "values": {"magnetic_order": "ferrimagnetic", "kind_of_order_is_decided_in_this_method": false, "net_moment_μB_per_formula_unit": 0.0, "site_moments_μB": {"Fe1": 3.47, "Fe2": -3.45}, "list_of_orders": [{"order": "spins opposed in all of the Fe1–Fe2 pairs at 5.73 Å, all at 5.85 Å, all at 5.95 Å and all of the Fe2–Fe2 pairs at 6.20 Å", "energy_meV_per_magnetic_atom": -0.5}, {"order": "the ground state's order (spins opposed in all of the Fe1–Fe2 pairs at 5.73 Å, all at 5.85 Å, all at 5.95 Å and none of the Fe2–Fe2 pairs at 6.20 Å)", "energy_meV_per_magnetic_atom": -0.5}, {"order": "spins opposed in none of the Fe1–Fe2 pairs at 5.73 Å, all at 5.85 Å, all at 5.95 Å and none of the Fe2–Fe2 pairs at 6.20 Å", "energy_meV_per_magnetic_atom": -0.5}, {"order": "parallel spins", "energy_meV_per_magnetic_atom": 0}]}, "structure": {"cell": {"a": 9.208, "b": 9.269, "c": 10.697, "alpha": 108.88, "beta": 107.73, "gamma": 91.01}, "sites": [["Fe", "2i", 0.2272, 0.2689, 0.0017], ["Fe", "2i", 0.2561, 0.7814, 0.5197], ["P", "2i", 0.09, 0.4466, 0.2527], ["P", "2i", 0.098, 0.2272, 0.4099], ["P", "2i", 0.0976, 0.904, 0.2595], ["P", "2i", 0.2369, 0.5759, 0.8855], ["P", "2i", 0.2641, 0.9126, 0.0569], ["P", "2i", 0.4148, 0.1122, 0.7866], ["P", "2i", 0.4313, 0.25, 0.5727], ["P", "2i", 0.4404, 0.5874, 0.7238], ["O", "2i", 0.0304, 0.7621, 0.5367], ["O", "2i", 0.0543, 0.1888, 0.8026], ["O", "2i", 0.0807, 0.3336, 0.1146], ["O", "2i", 0.0853, 0.0851, 0.2765], ["O", "2i", 0.0873, 0.5315, 0.7535], ["O", "2i", 0.1396, 0.3661, 0.3707], ["O", "2i", 0.1818, 0.8566, 0.1426], ["O", "2i", 0.1864, 0.5963, 0.3162], ["O", "2i", 0.1985, 0.0301, 0.0016], ["O", "2i", 0.2078, 0.9095, 0.3948], ["O", "2i", 0.2376, 0.512, 0.9936], ["O", "2i", 0.2497, 0.2282, 0.5309], ["O", "2i", 0.2642, 0.7587, 0.9358], ["O", "2i", 0.2933, 0.9855, 0.6917], ["O", "2i", 0.3149, 0.64, 0.6314], ["O", "2i", 0.3669, 0.5258, 0.8207], ["O", "2i", 0.3907, 0.2357, 0.9045], ["O", "2i", 0.412, 0.3155, 0.1913], ["O", "2i", 0.4358, 0.9638, 0.1511], ["O", "2i", 0.4789, 0.4272, 0.6311], ["O", "2i", 0.4846, 0.1964, 0.7014], ["O", "2i", 0.4941, 0.1761, 0.461]], "relaxed_in": "r²SCAN+U (U = 2.5 eV on Fe)", "starting_structure": "a measured one from the Crystallography Open Database"}, "ground_state": {"method": "r²SCAN+U", "program": "dft", "energy_above_hull_meV_per_atom": 0}, "notes_on_the_results": {"notes": ["By their coarse meshes of k-points, the list's energies can be several meV off.", "The lowest orders that were compared lie within 1 meV per magnetic atom of each other, so in this method the crystal would order only below about 10 K, if at all, unless other pairs of spins couple more strongly.", "The magnetic order is undecided, since the lowest states are too close to rank with confidence. One of them has a net moment of 2.0 μB per formula unit, and the values are for another. Its opposed Fe moments are equal, as in an antiferromagnet, and it counts as ferrimagnetic only because no symmetry relates their sites. Spins are opposed in all of the Fe1–Fe2 pairs at 5.73 Å and in all at 5.85 Å.", "This is the lowest state found from 35 collinear starts. The list's distances and energies, per Fe, are from rougher runs with fewer k-points, on the structure relaxed from parallel spins. With the full k-points, and relaxed only where that promised a gain, this state lies 0.5 meV per Fe below parallel spins. Relaxing this order promised next to no gain, so its structure is the one to which the parallel start relaxed. The list leaves out further states, from −0.5 up.", "The electrons with a U may settle in several states, and this is the lowest that a search found in this cell."]}}